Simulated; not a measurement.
{"formula": "GaRuF6", "space_group": "R-3", "property": "phonon spectrum", "method": {"name": "harmonic phonons by finite displacements in r²SCAN", "program": "The DFT code for the forces and phonopy 4.13 for the interpolation, with our own scripts for the force constants and sums", "known_error": "In our tests of r²SCAN on magnetic insulators, mostly with a U, the highest optical frequency at Γ, without any longitudinal shift, was typically 1% from the measured one and at worst 35% (17 crystals), and the entropy, which lacks the spins' part, up to 22% too low (4)."}, "notes": ["The force constants are from frozen waves at 4 distinct wavevectors, on a superlattice that is at least 9 Å across.", "The LO–TO splitting is from Born charges and ε∞ found by perturbation theory with PBEsol+U, on the crystal as relaxed in PBEsol+U, with a U of 3.5 eV on Ru, so the longitudinal modes and the highest frequency are less sure than the rest.", "The optical frequencies at Γ are without the shift of the longitudinal modes.", "On a superlattice under 10 Å across the displacements may be off by 5% or more, since it has few of the long waves on which they rest.", "The sums over the modes are given whether or not the crystal survives to each temperature, and leave out anharmonicity, thermal expansion and the spins' part.", "An instability between the calculated wavevectors could be missed, as could a weak one to a uniform strain.", "The Debye temperature is that of a Debye spectrum with the same mean frequency, and can lie far from the usual one, which rests on the sound waves.", "The dispersion's lines are in the reciprocal axes of the conventional cell, and run from Γ up to the wave that doubles the primitive cell. A point with * is interpolated, which is least sure for the lowest branches, and can make a real mode imaginary. At ζ = 0 the longitudinal modes have their shift for that direction. On a superlattice under 10 Å across, a low mode with * can be off by half or more, as one was in our test of HfVGe.", "Wavevectors q are in the reciprocal axes of the conventional cell.", "The remaining notes are on the crystal's structure and ground state.", "r²SCAN can choose the wrong magnetic order, or give one to a crystal that really has none."], "caution": "The crystal's structure or ground state is in some doubt; see the notes after the results.", "values": {"has_imaginary_modes": false, "highest_frequency_cm-1": 644, "optical_frequencies_at_gamma_cm-1": [156, 156, 191, 191, 231, 238, 239, 239, 260, 282, 315, 315, 394, 395, 395, 400, 400, 521, 536, 536, 633], "highest_longitudinal_frequency_at_gamma_cm-1": 643, "frequencies_at_zone_boundary_cm-1": {"q = (0, 1/2, 1)": [82, 93, 133, 145, 151, 183, 199, 203, 206, 222, 253, 265, 271, 283, 325, 389, 398, 407, 431, 523, 541, 544, 565, 603], "q = (1/2, 0, 1/2)": [114, 120, 125, 132, 152, 162, 179, 180, 208, 235, 241, 270, 323, 335, 342, 352, 381, 385, 466, 480, 483, 487, 630, 636], "q = (0, 0, 3/2)": [118, 118, 126, 126, 160, 170, 194, 194, 223, 223, 244, 254, 336, 336, 351, 360, 360, 367, 475, 475, 484, 484, 630, 644]}, "dispersion_cm-1": {"(ζ, 0, 0)": {"ζ = 0": [0, 0, 0, 156, 156, 191, 198, 231, 238, 239, 255, 260, 282, 315, 315, 394, 395, 395, 400, 417, 521, 536, 633, 640], "ζ = 3/8*": [79, 88, 125, 143, 154, 180, 189, 190, 210, 233, 244, 267, 298, 323, 345, 361, 385, 397, 435, 466, 497, 525, 625, 632], "ζ = 3/4*": [65, 115, 136, 140, 155, 172, 189, 203, 217, 224, 235, 264, 306, 333, 345, 359, 370, 409, 436, 480, 487, 530, 619, 629], "ζ = 9/8*": [79, 88, 129, 142, 152, 183, 198, 200, 223, 228, 241, 261, 316, 326, 339, 363, 378, 387, 431, 473, 502, 521, 625, 637], "ζ = 3/2": [82, 93, 133, 145, 151, 183, 199, 203, 206, 222, 253, 265, 271, 283, 325, 389, 398, 407, 431, 523, 541, 544, 565, 603]}, "(ζ, ζ, 0)": {"ζ = 0": [0, 0, 0, 156, 156, 191, 198, 231, 238, 239, 255, 260, 282, 315, 315, 394, 395, 395, 400, 417, 521, 536, 633, 640], "ζ = 1/6*": [44, 88, 97, 148, 155, 190, 193, 200, 215, 234, 242, 268, 293, 329, 342, 361, 369, 411, 429, 446, 503, 534, 629, 633], "ζ = 1/4*": [69, 124, 131, 143, 148, 169, 180, 192, 204, 238, 250, 264, 293, 334, 342, 355, 370, 414, 448, 471, 482, 536, 620, 628], "ζ = 1/3*": [92, 120, 125, 146, 156, 167, 181, 189, 200, 242, 253, 255, 292, 313, 332, 361, 393, 415, 447, 476, 503, 538, 610, 616], "ζ = 1/2": [82, 93, 133, 145, 151, 183, 199, 203, 206, 222, 253, 265, 271, 283, 325, 389, 398, 407, 431, 523, 541, 544, 565, 603]}, "(0, 0, ζ)": {"ζ = 0": [0, 0, 0, 156, 156, 191, 191, 233, 239, 239, 260, 278, 282, 315, 315, 394, 395, 395, 400, 400, 536, 536, 633, 643], "ζ = 3/8*": [35, 35, 46, 155, 155, 191, 191, 229, 236, 236, 254, 272, 296, 319, 319, 382, 382, 392, 415, 415, 532, 532, 633, 643], "ζ = 3/4*": [67, 67, 90, 150, 150, 192, 192, 216, 230, 230, 246, 266, 317, 328, 328, 370, 370, 386, 435, 435, 520, 520, 632, 643], "ζ = 9/8*": [97, 97, 130, 140, 140, 194, 194, 194, 224, 224, 243, 258, 334, 334, 338, 362, 362, 376, 457, 457, 502, 502, 630, 644], "ζ = 3/2": [118, 118, 126, 126, 160, 170, 194, 194, 223, 223, 244, 254, 336, 336, 351, 360, 360, 367, 475, 475, 484, 484, 630, 644]}}, "density_of_states": {"bin_width_cm-1": 40, "percent_of_modes": [0, 2, 6, 11, 12, 11, 8, 6, 7, 7, 7, 4, 5, 5, 1, 8, 0]}, "mean_frequency_cm-1": 308, "mean_frequency_by_element_cm-1": {"Ga": 253, "Ru": 253, "F": 327}, "debye_temperature_of_the_mean_frequency_K": 592, "widest_gap_cm-1": 21, "branch_groups": [{"branches": 22, "range_cm-1": [0, 544], "kinetic_energy_percent": {"F": 73, "Ga": 13, "Ru": 13}}, {"branches": 2, "range_cm-1": [565, 644], "kinetic_energy_percent": {"F": 92}}], "zero_point_energy_meV_per_atom": 57.4, "vibrational_free_energy_meV_per_atom": {"50 K": 57, "100 K": 56, "200 K": 46, "298 K": 28, "600 K": -66, "1000 K": -246}, "vibrational_entropy_J_per_K_mol_atoms": {"50 K": 1.2, "100 K": 5.0, "200 K": 13.9, "298 K": 21.3, "600 K": 36.9, "1000 K": 49.2}, "isochoric_heat_capacity_J_per_K_mol_atoms": {"50 K": 2.9, "100 K": 8.8, "200 K": 16.7, "298 K": 20.3, "600 K": 23.6, "1000 K": 24.4}, "isochoric_specific_heat_at_298_K_J_per_g_K": 0.571, "mean_on_site_force_constant_N_per_m": {"Ga": 334, "Ru": 528, "F": 147}, "rms_displacement_along_one_axis_at_298_K_Å": {"Ga": 0.076, "Ru": 0.07, "F": 0.102}, "rms_displacement_along_one_axis_at_0_K_Å": {"Ga": 0.037, "Ru": 0.032, "F": 0.06}, "rms_displacement_by_axis_at_298_K_Å": {"Ga": {"c": 0.073, "perpendicular to c": 0.077}, "Ru": {"c": 0.068, "perpendicular to c": 0.071}, "F": {"c": 0.105, "perpendicular to c": 0.1}}}, "structure": {"cell": {"a": 4.955, "c": 13.423}, "sites": [["Ga", "3a", 0, 0, 0], ["Ru", "3b", 0, 0, 0.5], ["F", "18f", 0.0107, 0.3638, 0.7474]], "relaxed_in": "r²SCAN", "starting_structure": "a calculated one from the Alexandria database"}, "ground_state": {"method": "r²SCAN", "program": "dft", "energy_above_hull_meV_per_atom": 30, "magnetic_order": "ferromagnetic", "kind_of_order_is_decided_in_this_method": false}, "notes_on_the_results": {"notes": ["The zone's boundary is listed only where a wave doubles the cell. The softest mode there has 41% of its kinetic energy on Ru, 31% on F and 28% on Ga.", "The forces are those of its calculated ferromagnetic order at 0 K.", "The remaining notes are on the crystal's structure and ground state.", "The magnetic order is undecided, since the lowest states are too close to rank with confidence.", "Without a U, the gap in r²SCAN of a compound with moments on an open d shell can be several times too narrow.", "The ground state leaves out spin–orbit coupling, which is strong on Ru, and can change or remove the moments, and with them the order and any gap."]}, "run_times": {"this_property": ["r²SCAN single point, 43 runs (spin-polarised): from 11 s (8 atoms, 648 k-points) to 2.9 min (16 atoms, 324 k-points) on 16 vCPUs, summing to 63 min.", "PBEsol+U single point, 5 runs (8 atoms, spin-polarised): from 3 s (4×4×4 k-mesh, light settings) to 8 s (432 k-points) on 4 vCPUs (AMD EPYC), summing to 23 s.", "PBEsol+U search for the lowest filling of the orbitals, 2 runs (8 atoms, 3×3×3 k-mesh, spin-polarised, light settings): 2 to 9 s each on 4 vCPUs (AMD EPYC).", "PBEsol+U relaxation (8 atoms, 100 k-points, spin-polarised, 6 steps): 7 s on 4 vCPUs (AMD EPYC).", "PBEsol+U single point with band energies, 2 runs (8 atoms, 432 k-points, spin-polarised): 13 s (bands at 113 k-points) and 19 s (bands at 64 k-points) on 4 vCPUs.", "PBEsol+U DFPT permittivity and Born charges with their ground state (8 atoms, 196 k-points, further k-points of its own for the field's response, spin-polarised): 36 s on 16 vCPUs (Intel Xeon).", "phonopy, phonon spectrum and thermal properties from given force constants (8 atoms): 5 s on 4 vCPUs (Intel Xeon).", "phonopy, phonon density of states from given force constants (8 atoms): 4 s on 4 vCPUs (Intel Xeon).", "phonopy, phonon dispersion from given force constants (8 atoms): 2 s on 4 vCPUs (Intel Xeon).", "Together these used 17 vCPU-hours."]}}